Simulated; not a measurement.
{"guest": "O", "face": "tetragonal MoSi₂(112)", "about": "O on the face and between the atoms under it. That bears on whether it gathers at the face of a growing film of MoSi2, or is buried in it. The face was cut from the crystal with a = 3.22, c = 7.87 Å, with Si outermost. Its outer atoms shift off their symmetric places, in patterns that lie within 0.02 eV a cell of one another.", "coverage": "4 O atoms in the cell, or 4.8 on each nm². One goes under the face while the others stay on their sites.", "method": "Plane-wave PAW DFT in VASP 6.6.1, with its usual datasets at 450 eV. rev-vdW-DF2 made the structures, from the proposals of the learned potential PET-MAD. RPBE, BEEF-vdW and r²SCAN+rVV10 are single points on those, with all lengths scaled to each one's own lattice. The face is an ideal one, in a small cell with no other defect, and energies are electronic unless they say otherwise. The slab is Mo20Si48, 10.3 Å thick with its lowest 20 atoms held, in a cell of 0.83 nm² by 24 Å. Its k-mesh is 3×2 shifted for structures and 4×4 shifted for energies, which are extrapolated from a Gaussian smearing of 0.2 eV, and have a dipole correction. The slab's runs have no spin, and each state was tested for a magnet from one start in rev-vdW-DF2. As the clean slab relaxed, an atom moved by 0.34 Å from the ideal cut. Against rev-vdW-DF2's, lengths are +0.5% in RPBE, +0.0% in BEEF-vdW, -0.5% in r²SCAN+rVV10. A depth is measured from the surface that a ball of radius 4 Å traces as it rolls over the film's nuclei. An atom is on the face where that is negative, shallow down to 2.15 Å, and deep from there to 4.3 Å.", "search": "PET-MAD relaxed 64 layers on the lone atom's sites, and DFT 2 of them. The layer is the lowest whose atoms all stay apart and on the face. The atom that goes under is PET-MAD's most weakly bound, among those whose removal moves no other by over 0.9 Å, if there are any. PET-MAD relaxed 480 starts of that atom, on the face and under it, and found 160 minima that leave the other atoms on their sites. DFT relaxed the lowest few of each zone. A zone's state is the lowest that ended there. Any structure in which whole planes of the film had slid was set aside, even if lower, since these values are for the unfaulted film. PET-MAD then tried 96 bands between near minima, and 48 pushes of the atom. A top is the highest saddle that DFT converged on the lowest route that was found between two states, and was followed down on both sides. A route may begin at any site on the face whose depth is less than −0.8 Å, since moves along the face are taken to be easier. A lower state or route may exist, and a hop this near the face needn't have the bulk's barrier. Last, as a test, each buried state with a film atom over 0.6 Å off its clean site was shaken at random, by about 0.08 Å an atom, and relaxed again. One such shake can miss an unstable state.", "known_errors": ["Our check against measurements, mostly quoted ones, had only lone atoms in pure metals, with no halogen and only two on a lattice site. It added the interstitials' zero-point energies. For the deepest H's energy against the enthalpy of solution in the bulk, in 14 cases (H), rev-vdW-DF2 was off by a mean 0.11 eV (24% of their mean size), and by 21% in the changes between them, which met our mark. The first figure is 42% in RPBE, 52% in BEEF-vdW and 23% in r²SCAN+rVV10. For the face's state against the deepest, beside the enthalpy of segregation, in 15 cases (C, S, Si and H), rev-vdW-DF2 was off by a mean 0.29 eV (23% of their mean size), and by 56% in the changes between them, which missed our mark. The first figure is 25% in RPBE, 25% in BEEF-vdW and 30% in r²SCAN+rVV10. Those on a lattice site were off by 0.70 eV (50%) and 0.75 eV (79%), against measurements that we had marked beforehand as weak.", "For the barriers against measured ones, most of which are of diffusion in the bulk and were set beside the inner hop's, in 15 cases (C, H, N and O), rev-vdW-DF2 was off by a mean 0.24 eV (18% of their mean size), and by 34% in the changes between them, which missed our mark. The first figure is 17% in RPBE, 19% in BEEF-vdW and 19% in r²SCAN+rVV10.", "In random samples, the differences between a case's states and tops moved by a mean 0.01 eV (1% of their mean size) and at most 0.10 eV, in 174 cases, with two more k-points each way in rev-vdW-DF2. Lone atoms' formation energies then moved by a mean 0.01 eV (1% of their mean size) and at most 0.14 eV, in 171 cases. The Bader charges' grid wasn't tested.", "Our DFT code, a second code with its own datasets, differed on the energies between states and tops by a mean 0.02 eV (1% of their mean size) and at most 0.14 eV, in 122 cases, and in r²SCAN+rVV10 by a mean 0.02 eV (1% of their mean size) and at most 0.15 eV, in 122 cases. It didn't repeat the formation energies.", "On lattice sites, a larger slab moved those differences in rev-vdW-DF2 by a mean 0.11 eV (13% of their mean size) and at most 0.53 eV, in 18 cases, and the formation energies by a mean 0.09 eV (5% of their mean size) and at most 0.59 eV, in 20 cases.", "Between the atoms, a larger slab moved those differences in rev-vdW-DF2 by a mean 0.08 eV (4% of their mean size) and at most 0.37 eV, in 9 cases, and the formation energies by a mean 0.05 eV (4% of their mean size) and at most 0.20 eV, in 9 cases.", "With three times the starts, on the same potential, 1 of 119 states and 1 of 15 tops were new or over 0.05 eV lower."], "states": {"on the face": {"mean_formation_energy_eV": {"from": "H2O less H2, in the gas", "rev-vdW-DF2": -1.07, "RPBE": -0.69, "BEEF-vdW": -0.96, "r²SCAN+rVV10": -1.13, "range": "0.44 eV, 46% of their mean size", "signs": "agree"}, "in_rev-vdW-DF2": {"depth_Å": -1.09, "height_over_the_clean_face's_outermost_atoms_Å": 0.52, "nearest_neighbours_Å": {"Si": [1.73, 1.73]}, "nearest_other_guest_Å": 2.71, "bader_charge_e": -1.54, "largest_move_of_a_film_atom_Å": 0.41, "strain_energy_of_the_film_without_its_guests_on_the_structures_mesh_eV": 1.5, "wavenumbers_cm-1": "306 454 605", "it_and_its_neighbours_Å": "O 0.00 0.00 0.52; Si -1.13 -1.28 0.25; Si 1.41 0.15 -0.48; O 1.83 3.80 0.82; O -2.60 -0.69 0.81; O -2.71 3.81 0.85"}}, "shallow": {"energy_over_that_on_the_face_eV": {"rev-vdW-DF2": 2.18, "RPBE": 2.4, "BEEF-vdW": 2.36, "r²SCAN+rVV10": 2.44, "range": "0.26 eV, 11% of their mean size", "signs": "agree"}, "in_rev-vdW-DF2": {"depth_Å": 0.67, "height_over_the_clean_face's_outermost_atoms_Å": -0.88, "nearest_neighbours_Å": {"Si": [1.78, 1.8, 1.88]}, "nearest_other_guest_Å": 2.3, "bader_charge_e": -1.64, "largest_move_of_a_film_atom_Å": 1.2, "strain_energy_of_the_film_without_its_guests_on_the_structures_mesh_eV": 2.68, "wavenumbers_cm-1": "367 481 626", "it_and_its_neighbours_Å": "O 0.00 0.00 -0.88; Si -0.15 -1.49 -1.84; Si -0.90 0.82 0.44; Si 1.60 -0.23 0.09; O -4.21 -0.13 0.77; O 0.36 -4.50 0.89; O 0.54 0.51 1.30"}}, "deep": {"energy_over_that_on_the_face_eV": {"rev-vdW-DF2": 3.42, "RPBE": 3.67, "BEEF-vdW": 3.68, "r²SCAN+rVV10": 3.9, "range": "0.48 eV, 13% of their mean size", "signs": "agree"}, "in_rev-vdW-DF2": {"depth_Å": 2.36, "height_over_the_clean_face's_outermost_atoms_Å": -2.84, "nearest_neighbours_Å": {"Si": [1.74], "Mo": [2.14, 2.14]}, "nearest_other_guest_Å": 4.92, "bader_charge_e": -1.37, "largest_move_of_a_film_atom_Å": 1.37, "strain_energy_of_the_film_without_its_guests_on_the_structures_mesh_eV": 3.3, "wavenumbers_cm-1": "331 424 621", "it_and_its_neighbours_Å": "O 0.00 0.00 -2.84; Si 0.95 0.30 -1.42; Mo 0.48 0.19 -4.92; Mo -1.68 1.31 -3.05; O 3.21 -4.01 0.95; O 3.18 0.52 0.87; O -1.27 -4.14 0.80"}}}, "barriers": {"rates": "By transition-state theory for one atom, at kT/h over the highest in free energy of the top and the two states, with no tunnelling or count of equivalent paths. Only that atom vibrates, harmonically and as in rev-vdW-DF2, with modes under 50 cm⁻¹ raised to that. At a top it has the two modes across its own motion.", "°C": [200, 300, 400], "from the face to the shallow state": {"route": "PET-MAD's route has 8 saddles, of which DFT tried the highest 4. DFT tried the tops of 2 routes.", "inward": {"barrier_eV": {"rev-vdW-DF2": 2.53, "RPBE": 2.68, "BEEF-vdW": 2.63, "r²SCAN+rVV10": 2.84, "range": "0.31 eV, 12% of their mean size"}, "rev-vdW-DF2_zero_point_change_to_the_top_eV": -0.02, "rev-vdW-DF2_prefactor_at_300_°C_per_s": "6.4e+12", "log10_rate_constant_per_s": {"rev-vdW-DF2": [-13.9, -9.2, -5.9], "RPBE": [-15.6, -10.6, -7.1], "BEEF-vdW": [-15.1, -10.2, -6.7], "r²SCAN+rVV10": [-17.2, -12.0, -8.3], "range": [3.3, 2.8, 2.4]}}, "outward": {"no_single_barrier_or_rate": "On PET-MAD the route passes a minimum 1.0 eV under this state, at a depth of -0.7 Å, from which it has to climb 0.8 eV. If it is that deep, it would hold the atom, and the top's height wouldn't give the time that this way takes.", "top_over_this_state_eV": {"rev-vdW-DF2": 0.35, "RPBE": 0.28, "BEEF-vdW": 0.27, "r²SCAN+rVV10": 0.4, "range": "0.13 eV, 40% of their mean size"}}, "top_in_rev-vdW-DF2": {"depth_Å": 0.31, "height_over_the_clean_face's_outermost_atoms_Å": -0.53, "nearest_neighbours_Å": {"Si": [1.76, 1.79]}, "nearest_other_guest_Å": 2.29, "bader_charge_e": -1.54, "largest_move_of_a_film_atom_Å": 1.27, "strain_energy_of_the_film_without_its_guests_on_the_structures_mesh_eV": 3.26, "wavenumbers_cm-1": "462 587", "it_and_its_neighbours_Å": "O 0.00 0.00 -0.53; Si -1.35 0.20 0.58; Si 0.78 -1.33 0.37; O 4.30 -0.80 0.74; O -0.20 -5.15 0.88; O -0.35 -0.83 1.57"}, "minima_on_its_two_sides_in_rev-vdW-DF2": {"outer": {"is": "on the face", "depth_Å": -0.81, "eV_against_the_top_on_the_structures_mesh": -1.35}, "inner": {"is": "shallow", "depth_Å": 0.65, "eV_against_the_top_on_the_structures_mesh": -0.25}}}, "from the shallow state to the deep state": "Unknown, which doesn't show that it's high. The search with the potential found no route."}, "doubts": ["Some of these results are doubtful; see the notes after them."], "notes_on_the_results": {"doubts": ["The deep state has one of the film's atoms 1.3 Å off its site, so its energy includes that rearrangement.", "The top before the shallow state isn't on PET-MAD's lowest route, which gave none in DFT, so it may be too high. Its highest saddle lay under one of the two states."]}, "run_times": ["rev-vdW-DF2 single points on a crystal at several volumes in VASP (3 atoms): 444 s on 16 vCPUs (AMD EPYC).", "RPBE single points on a crystal at several volumes in VASP (3 atoms): 72 s on 16 vCPUs (AMD EPYC).", "BEEF-vdW single points on a crystal at several volumes in VASP (3 atoms): 454 s on 16 vCPUs (AMD EPYC).", "r²SCAN+rVV10 single points on a crystal at several volumes in VASP (3 atoms): 568 s on 16 vCPUs (AMD EPYC).", "a search with the learned potential PET-MAD, 8 runs (68 to 72 atoms): 19 to 8,202 s each on 16 vCPUs (AMD EPYC).", "rev-vdW-DF2 relaxation of a slab in VASP, with the learned potential PET-MAD choosing the steps, 20 runs (68 to 72 atoms): 443 to 1,455 s each on 16 vCPUs (AMD EPYC, Intel Xeon).", "rev-vdW-DF2 single point on a slab in VASP, with Bader's charges by critic2, 8 runs (68 to 72 atoms): 603 to 929 s each on 16 vCPUs (AMD EPYC).", "RPBE, BEEF-vdW and r²SCAN+rVV10 single points on a slab in VASP, 5 runs (68 to 72 atoms): 2,379 to 5,497 s each on 16 vCPUs (AMD EPYC, Intel Xeon).", "rev-vdW-DF2 test for spin in VASP (68 atoms): 1,069 s on 16 vCPUs (AMD EPYC).", "rev-vdW-DF2 test for spin, force constants of a guest, and single point without it in VASP, 4 runs (72 atoms): 2,248 to 3,539 s each on 16 vCPUs (AMD EPYC).", "rev-vdW-DF2 search for a saddle in VASP, with the learned potential PET-MAD choosing the steps, 8 runs (72 atoms): 1,050 to 2,662 s each on 16 vCPUs (AMD EPYC, Intel Xeon).", "rev-vdW-DF2 relaxations from a saddle's two sides in VASP, with the learned potential PET-MAD choosing the steps, 2 runs (72 atoms): 1,219 to 1,799 s each on 16 vCPUs (AMD EPYC, Intel Xeon).", "rev-vdW-DF2 band between two minima in VASP, with the learned potential PET-MAD choosing the steps (72 atoms): 13,701 s on 32 vCPUs (Intel Xeon).", "rev-vdW-DF2 relaxation of a molecule, and its single points in four functionals, in VASP, 2 runs (2 to 3 atoms): 132 to 209 s each on 16 vCPUs (AMD EPYC)."]}